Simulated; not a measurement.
{"formula": "Ag8As", "space_group": "I4/mmm", "property": "electric field gradients and quadrupole couplings", "method": {"name": "r²SCAN", "program": "dft", "known_error": "In our tests on 74 crystals, 83 quadrupole couplings of various elements lay typically 10% from the measured ones, and within 25% four times in five, though small ones can be far off."}, "notes": ["The gradients are for atoms at rest. Vzz is the tensor's principal value of largest size. A coupling is the size of eQVzz/h, for the isotope's tabulated quadrupole moment Q (Stone, IAEA, INDC(NDS)-0833, 2021). A site's number counts its element's sites in the structure's order."], "caution": "Some of these results are doubtful; see the notes after them.", "structure": {"cell": {"a": 8.725, "c": 4.13}, "sites": [["Ag", "8h", 0.3326, 0.3326, 0], ["Ag", "8i", 0.3344, 0, 0], ["As", "2a", 0, 0, 0]], "relaxed_in": "r²SCAN", "starting_structure": "a calculated one from the Alexandria database"}, "values": {"sites": {"Ag1": {"Vzz_1e21_V_per_m2": 0.56, "asymmetry": 0.88}, "Ag2": {"Vzz_1e21_V_per_m2": null}, "As": {"Vzz_1e21_V_per_m2": -8.04, "asymmetry": 0.0, "Vzz_axis": "along c", "isotope": "75As", "quadrupole_coupling_size_MHz": 60.4, "highest_NQR_line_MHz": 30.2}}}, "ground_state": {"method": "r²SCAN", "program": "dft", "energy_above_hull_meV_per_atom": 47, "magnetic_order": "none"}, "notes_on_the_results": {"notes": ["In 10²¹ V/m², Vzz comes out as −0.3 (asymmetry 0.31) at Ag2. That isn't given as a value, since it changes much with the k-points.", "By Löwdin's projections, As's p orbital along the axis of Vzz holds 1.41 electrons, and the two across it 1.31 each on average. These counts move charge from anions to cations, so they compare only between sites with like neighbours, and to about 0.03 electron. In our tests an imbalance of under 0.2 electron followed the gradient poorly.", "At Ag1, a coarser mesh of k-points may change the gradient by up to a quarter, or by 0.04 × 10²¹ V/m² where it is small.", "Where the asymmetry is near 1, Vzz's sign and axis say little."]}, "run_times": {"this_property": ["r²SCAN single point with electric field gradients (9 atoms, 2,560 k-points): 17 s on 16 vCPUs (AMD EPYC).", "r²SCAN single point with electric field gradients (9 atoms, 1,296 k-points): 36 s on 4 vCPUs (AMD EPYC).", "r²SCAN single point (9 atoms, 648 k-points): 32 s on 4 vCPUs (AMD EPYC).", "Together these used 9.1 vCPU-minutes."]}}